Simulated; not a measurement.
{"formula": "Cr5Ge3", "space_group": "I4/mcm", "property": "phonon-limited electrical resistivity", "method": {"name": "An attempt at harmonic phonons and their coupling to each spin's electrons by linear response in PBEsol, without spin–orbit coupling", "program": "dft", "known_error": "It leaves out magnons and disorder of the spins, and in our tests it gave 0.24 to 0.79 times the measured resistivities of seven magnets that are ordered at 300 K, and Fe's current a polarisation of 21%, against 77% measured in a film (arXiv:2412.20531)."}, "notes": ["It's in PBEsol since the DFT code's linear response in r²SCAN doesn't take magnets.", "The remaining notes are on the crystal's structure and ground state.", "r²SCAN can give a metal moments that are too large, or that the real one lacks, and can choose the wrong order.", "r²SCAN's large moments on Cr made several metals' volumes over 5% too large in our tests."], "caution": "The crystal's structure or ground state is in some doubt; see the notes after the results.", "structure": {"cell": {"a": 9.737, "c": 4.964}, "sites": [["Cr", "4b", 0, 0.5, 0.25], ["Cr", "16k", 0.0761, 0.2319, 0], ["Ge", "4a", 0, 0, 0.25], ["Ge", "8h", 0.1668, 0.6668, 0]], "relaxed_in": "r²SCAN", "starting_structure": "a calculated one from the Materials Project"}, "values": {"resistivity_300K_microohm_cm": null}, "ground_state": {"method": "r²SCAN", "program": "dft", "energy_above_hull_meV_per_atom": 0, "magnetic_order": "antiferromagnetic"}, "notes_on_the_results": {"notes": ["No value is given. PBEsol loses its moments, so the response would be of another state than the ground state's. Either state may be the real one.", "The remaining notes are on the crystal's structure and ground state.", "In its magnetic order, a distortion shifts atoms by up to 0.08 Å, which is averaged out in the structure that is given."]}, "run_times": {"this_property": ["PBEsol single point, 2 runs (16 atoms): 20 s (45 k-points, spin-polarised) and 25 s (648 k-points) on 4 vCPUs (AMD EPYC).", "PBEsol single point (16 atoms, 648 k-points, spin-polarised): 2.0 min on 16 vCPUs (AMD EPYC).", "PBEsol relaxation (16 atoms, 160 k-points, spin-polarised, 10 steps): 56 s on 16 vCPUs (AMD EPYC).", "PBEsol relaxation (16 atoms, 180 k-points, 2 steps): 14 s on 4 vCPUs (AMD EPYC).", "Together these used 52 vCPU-minutes."]}}